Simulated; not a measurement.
{"material": "amorphous Pr₀.₆Ti₀.₄O₁.₀₃N₀.₄₄ on GaN", "family": "amorphous insulators on GaN and silicon carbide", "design": {"channel": "GaN", "host": "Pr", "guest": "Ti", "share": 0.4, "nitrogen": 0.3}, "what": "one cell of amorphous Pr₀.₆Ti₀.₄O₁.₀₃N₀.₄₄", "formula": "Pr24Ti16N18O41", "method": "Quenched from the melt with the learned potential PET-MAD, which also gave the vibrations, and relaxed with its cell in r²SCAN (our DFT code). The gap with vibrations is from one snapshot, so its difference from the gap at rest is noisy. A gap is at Γ. It passes over one filled level for every 20 anions, and up to as many empty ones that are spread over fewer than ten atoms. The optical permittivity is from r²SCAN in VASP.", "check_against_measurements": {"summary": "Barriers for holes were compared with 18 photoemission values from three groups, mostly of simple oxides on GaN. A change of insulator within one group's values was 0.63 eV off, against 1.03 eV for predicting no change, but among the metal oxides alone it was hardly better than predicting no change. Barriers for electrons failed the same check (1.6 eV off, no better than no change), and oxynitrides, the interface's own dipole and the other properties are unchecked.", "properties": {"barrier for holes": {"bar": "missed, with an error in a change of 0.63 eV, where 0.5 was allowed and predicting no change gives 1.03", "least_change_taken_as_resolved": "0.65 eV"}}, "failed": {"barrier for electrons": "an error in a change of 1.63 eV, against a bar of 0.50 and 1.60 for predicting no change"}}, "known_limit": "Against 12 measured cases on GaN and SiC, ten of this method's conduction edges were within about 0.8 eV, as often high as low. MgO's was about 3 eV too low, and that of an oxide of Al and Ti 1.5 eV too high. So a change in the barrier for electrons between insulators was no better than predicting none. Where our DFT code holds a lanthanide's 4f shell in the core, it uses pslibrary's PAW files with an added f projector. That projector was set by agreement with VASP, so a repeat in VASP isn't wholly independent.", "caveats": ["The learned potential treated Pr as La. DFT has Pr with its 4f shell in the core, so the edges leave out any 4f levels.", "By our own rule, a cell is partly crystallised if its cations' strongest Bragg peak is over half a perfect crystal's. Glassy ones have 0.15 to 0.4 of it, and some lie between.", "The hybrid's gaps of these glasses can miss those of real films by about 2 eV either way. Silica's is 9.9 eV against a measured 8.9 (Afanas'ev and Stesmans, 2000), and MgO's barriers on GaN are 2.3 eV for holes and 0.1 for electrons, against a measured 1.2 and 2.8 (Supardan and colleagues, 2019)."], "quench_ps": 14.1, "partly_crystallised": false, "density_g_cm3": 5.451, "optical_permittivity_zz": 5.041, "gap_ev": {"r2scan": 2.63, "hse06": 3.498, "dielectric_dependent_pbe0": 3.842, "dielectric_dependent_pbe0_with_vibrations": 3.852}, "cations": {"Pr": {"anions_around": 6.5, "median_bond_angstrom": 2.476}, "Ti": {"anions_around": 4.75, "median_bond_angstrom": 1.901}}, "largest_force_left_ev_angstrom": 0.365, "structure_from_learned_potential": {"lattice_angstrom": [[11.675, 0.0, 0.0], [0.0, 11.675, 0.0], [0.0, 0.0, 11.675]], "sites_fractional": [["Pr", 0.3154, 0.6388, 0.7191], ["O", 0.7675, 0.1127, 0.6552], ["N", 0.5336, 0.6652, 0.7073], ["Ti", 0.8416, 0.4036, 0.0289], ["Pr", 0.5566, 0.108, 0.697], ["Pr", 0.9103, 0.164, 0.2415], ["Ti", 0.29, 0.4643, 0.0808], ["Pr", 0.8059, 0.6277, 0.8715], ["O", 0.6473, 0.223, 0.8384], ["N", 0.2126, 0.4502, 0.2159], ["N", 0.7446, 0.8328, 0.3266], ["Pr", 0.0374, 0.3956, 0.5084], ["N", 0.8541, 0.243, 0.0507], ["Ti", 0.5405, 0.5397, 0.5971], ["N", 0.2961, 0.0269, 0.0802], ["Ti", 0.4501, 0.2742, 0.1913], ["Pr", 0.1218, 0.4089, 0.8512], ["N", 0.7749, 0.1845, 0.3919], ["Pr", 0.8032, 0.3345, 0.7612], ["Ti", 0.195, 0.3134, 0.29], ["O", 0.1296, 0.5676, 0.3938], ["O", 0.043, 0.2978, 0.3203], ["Ti", 0.2173, 0.1631, 0.0389], ["O", 0.9311, 0.4621, 0.9093], ["Ti", 0.3083, 0.7068, 0.0881], ["Pr", 0.1215, 0.1297, 0.7041], ["O", 0.5634, 0.3851, 0.6432], ["O", 0.8586, 0.0305, 0.938], ["Ti", 0.9559, 0.1534, 0.9631], ["Pr", 0.8076, 0.8449, 0.0929], ["Pr", 0.0228, 0.5888, 0.2052], ["O", 0.1462, 0.337, 0.6622], ["Ti", 0.5434, 0.8095, 0.6336], ["O", 0.6935, 0.8509, 0.627], ["Pr", 0.3446, 0.3234, 0.6095], ["Pr", 0.6414, 0.3315, 0.4495], ["O", 0.7715, 0.534, 0.7081], ["Pr", 0.5459, 0.7826, 0.9404], ["O", 0.9551, 0.6918, 0.0019], ["N", 0.6984, 0.4424, 0.9703], ["Pr", 0.5032, 0.3735, 0.8597], ["N", 0.0964, 0.9184, 0.7542], ["O", 0.7604, 0.0316, 0.1704], ["N", 0.9717, 0.9788, 0.3277], ["O", 0.4589, 0.9177, 0.7158], ["Ti", 0.8986, 0.82, 0.3501], ["Pr", 0.3248, 0.5512, 0.3594], ["O", 0.4457, 0.3666, 0.0599], ["O", 0.0709, 0.1216, 0.0875], ["N", 0.8545, 0.3266, 0.5653], ["O", 0.5341, 0.1402, 0.4985], ["O", 0.7386, 0.8263, 0.8943], ["Ti", 0.1005, 0.6978, 0.9499], ["O", 0.3232, 0.4564, 0.7927], ["O", 0.9241, 0.6572, 0.3825], ["Pr", 0.612, 0.5101, 0.1402], ["Pr", 0.6779, 0.1282, 0.0146], ["O", 0.9725, 0.7879, 0.207], ["O", 0.211, 0.1229, 0.8899], ["O", 0.1666, 0.8253, 0.0151], ["O", 0.2488, 0.3585, 0.4265], ["N", 0.6501, 0.7093, 0.103], ["O", 0.116, 0.6656, 0.796], ["O", 0.6392, 0.5547, 0.4728], ["O", 0.2301, 0.7303, 0.2257], ["O", 0.9963, 0.5825, 0.5866], ["Pr", 0.8333, 0.938, 0.7578], ["O", 0.9037, 0.7545, 0.7307], ["Pr", 0.3718, 0.9926, 0.4731], ["Pr", 0.6584, 0.0266, 0.3467], ["O", 0.2844, 0.1222, 0.5914], ["Pr", 0.1444, 0.9176, 0.2022], ["N", 0.9859, 0.2314, 0.8333], ["Pr", 0.7972, 0.662, 0.5637], ["O", 0.0031, 0.1148, 0.5345], ["N", 0.4736, 0.9543, 0.2838], ["O", 0.4239, 0.8226, 0.1066], ["Ti", 0.0623, 0.6746, 0.4855], ["O", 0.4232, 0.225, 0.7683], ["O", 0.8506, 0.4818, 0.1641], ["Ti", 0.0475, 0.974, 0.4615], ["O", 0.4818, 0.8103, 0.4888], ["N", 0.3916, 0.5293, 0.551], ["O", 0.2205, 0.3274, 0.0065], ["N", 0.9826, 0.8315, 0.5125], ["Ti", 0.8497, 0.1742, 0.5332], ["N", 0.399, 0.5856, 0.1391], ["N", 0.1871, 0.5817, 0.0196], ["Pr", 0.2827, 0.9335, 0.8838], ["O", 0.3482, 0.7391, 0.9053], ["N", 0.52, 0.3699, 0.2891], ["Pr", 0.5451, 0.7656, 0.2773], ["O", 0.2945, 0.2185, 0.2098], ["O", 0.5334, 0.9814, 0.9883], ["Ti", 0.0586, 0.7854, 0.6895], ["O", 0.1799, 0.7317, 0.5833], ["O", 0.5348, 0.1446, 0.161], ["Ti", 0.4447, 0.9908, 0.1293], ["O", 0.1918, 0.9562, 0.3978]]}, "structure_after_r2scan": {"lattice_angstrom": [[11.56, 0.013, 0.114], [0.013, 11.176, 0.489], [0.114, 0.489, 11.944]], "sites_fractional": [["Pr", 0.3272, 0.6506, 0.7263], ["O", 0.736, 0.122, 0.6541], ["N", 0.5287, 0.6699, 0.6897], ["Ti", 0.8735, 0.3987, 0.0272], ["Pr", 0.5356, 0.1029, 0.6823], ["Pr", 0.9197, 0.1843, 0.243], ["Ti", 0.2932, 0.4647, 0.0633], ["Pr", 0.8006, 0.623, 0.8638], ["O", 0.599, 0.2027, 0.8432], ["N", 0.2618, 0.377, 0.197], ["N", 0.7492, 0.8372, 0.3631], ["Pr", 0.0371, 0.3998, 0.4977], ["N", 0.901, 0.2327, 0.0395], ["Ti", 0.5499, 0.5432, 0.59], ["N", 0.3435, 0.1153, 0.0359], ["Ti", 0.4364, 0.2773, 0.2005], ["Pr", 0.1109, 0.4281, 0.8104], ["N", 0.7651, 0.1873, 0.3907], ["Pr", 0.761, 0.33, 0.7414], ["Ti", 0.2028, 0.2637, 0.3093], ["O", 0.1345, 0.567, 0.3857], ["O", 0.0493, 0.2874, 0.3437], ["Ti", 0.2044, 0.188, 0.0459], ["O", 0.9484, 0.4799, 0.9062], ["Ti", 0.2869, 0.7168, 0.0773], ["Pr", 0.1179, 0.1254, 0.6911], ["O", 0.5642, 0.3752, 0.6391], ["O", 0.8436, 0.0245, 0.9333], ["Ti", 0.9622, 0.1396, 0.9299], ["Pr", 0.7993, 0.8544, 0.0782], ["Pr", 0.0181, 0.6057, 0.2079], ["O", 0.1497, 0.3343, 0.6464], ["Ti", 0.5648, 0.8302, 0.6719], ["O", 0.7167, 0.8461, 0.6379], ["Pr", 0.3497, 0.3374, 0.5882], ["Pr", 0.6334, 0.3407, 0.4398], ["O", 0.7566, 0.5356, 0.7051], ["Pr", 0.5345, 0.7889, 0.9679], ["O", 0.9435, 0.702, 0.0034], ["N", 0.7217, 0.4128, 0.9797], ["Pr", 0.418, 0.2882, 0.8776], ["N", 0.1109, 0.9096, 0.758], ["O", 0.7792, 0.0419, 0.1746], ["N", 0.987, 0.9955, 0.337], ["O", 0.505, 0.9145, 0.7904], ["Ti", 0.9073, 0.8358, 0.3514], ["Pr", 0.326, 0.5346, 0.328], ["O", 0.443, 0.3676, 0.0512], ["O", 0.1358, 0.1465, 0.1851], ["N", 0.8453, 0.3307, 0.5543], ["O", 0.4822, 0.1917, 0.5045], ["O", 0.726, 0.8125, 0.8919], ["Ti", 0.0886, 0.7063, 0.9451], ["O", 0.3245, 0.4474, 0.7693], ["O", 0.9372, 0.6665, 0.3862], ["Pr", 0.5982, 0.4963, 0.1146], ["Pr", 0.6935, 0.1603, 0.0188], ["O", 0.9636, 0.8126, 0.2017], ["O", 0.126, 0.1008, 0.9428], ["O", 0.1524, 0.8339, 0.0122], ["O", 0.2497, 0.3543, 0.4218], ["N", 0.6536, 0.6985, 0.1323], ["O", 0.1199, 0.6488, 0.8008], ["O", 0.655, 0.5756, 0.4692], ["O", 0.2215, 0.7194, 0.2184], ["O", 0.0145, 0.5795, 0.5904], ["Pr", 0.8387, 0.9467, 0.7526], ["O", 0.9128, 0.7518, 0.7357], ["Pr", 0.3599, 0.0096, 0.4356], ["Pr", 0.6584, 0.0303, 0.3264], ["O", 0.1894, 0.0946, 0.5085], ["Pr", 0.1403, 0.9236, 0.2055], ["N", 0.9575, 0.2217, 0.795], ["Pr", 0.8154, 0.6746, 0.5633], ["O", 0.9652, 0.0697, 0.5755], ["N", 0.4782, 0.9261, 0.2765], ["O", 0.3728, 0.8729, 0.0708], ["Ti", 0.0865, 0.6811, 0.4858], ["O", 0.3408, 0.1532, 0.7512], ["O", 0.8965, 0.4466, 0.1696], ["Ti", 0.0688, 0.9776, 0.4669], ["O", 0.4961, 0.9275, 0.5603], ["N", 0.4133, 0.5363, 0.5143], ["O", 0.2226, 0.3412, 0.9657], ["N", 0.9945, 0.8262, 0.5171], ["Ti", 0.8365, 0.1722, 0.5331], ["N", 0.3949, 0.5934, 0.105], ["N", 0.1707, 0.5882, 0.0343], ["Pr", 0.285, 0.9576, 0.8911], ["O", 0.3389, 0.7466, 0.8985], ["N", 0.5138, 0.3849, 0.2765], ["Pr", 0.5947, 0.7275, 0.3163], ["O", 0.3409, 0.1699, 0.2962], ["O", 0.5888, 0.9669, 0.0447], ["Ti", 0.0674, 0.7798, 0.6896], ["O", 0.1955, 0.7276, 0.5903], ["O", 0.5453, 0.1548, 0.1683], ["Ti", 0.4615, 0.9994, 0.1328], ["O", 0.1961, 0.9008, 0.3893]]}, "run_times": ["r²SCAN and HSE06 on the channel's crystal in our DFT code (4 atoms): 11 s on 16 vCPUs (Intel Xeon).", "melt, quench and vibrations of the glass with PET-MAD, 6 runs (99 atoms): 926 to 1,402 s each on 4 vCPUs (AMD EPYC, Intel Xeon).", "r²SCAN relaxation of the glass in our DFT code, 6 runs (99 atoms): 269 to 1,143 s each on 16 vCPUs (Intel Xeon).", "levels of the glass in our DFT code, once with HSE06 and twice with dielectric-dependent PBE0, 6 runs (99 atoms): 393 to 760 s each on 16 vCPUs (Intel Xeon).", "melt and quench of the insulator on the channel with PET-MAD, 10 runs (280 atoms): 1,104 to 1,609 s each on 16 vCPUs (AMD EPYC).", "r²SCAN relaxation of the stack in our DFT code, 10 runs (370 atoms): 671 to 1,800 s each on 16 vCPUs (Intel Xeon)."]}